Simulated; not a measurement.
{"title": "A matched pair for the selective deposition of Mo: Mo(NMe₂)₄, with Hacac as the inhibitor, on TiN(100) and on Al₂O₃", "precursor": "Mo(NMe₂)₄ [tetrakis(dimethylamido)molybdenum]", "inhibitor": "Hacac [acetylacetone (enol)]", "co-reactant": "H₂ [hydrogen]", "series": ["Selective deposition: each precursor, after Hacac [acetylacetone (enol)], on two surfaces. The first is bare TiN(100), and the second is amorphous Al₂O₃ with 7.2 OH per nm²", "Selective deposition: Mo(NMe₂)₄ [tetrakis(dimethylamido)molybdenum], after each inhibitor, on two surfaces. The first is bare TiN(100), and the second is amorphous Al₂O₃ with 7.2 OH per nm²"], "method": "Plane-wave PAW DFT, on periodic slabs. Learned potentials quenched any glass and proposed the poses and paths, and r²SCAN+rVV10 refined the lowest, so it gives the structures, bond lengths and charges. The other functionals' energies are single points on those structures, with hybrids only where the slab has a gap. A lower pose or path may exist, and only a few sorts of first reaction were searched. On a layer those were up to three sorts at what is left of the surface, and one attack on the inhibitor.", "known_errors": "Such calculations failed our test of whether they predict a measured selectivity. A kinetic rule, which we fixed beforehand, turned their energies into a call of growth on one surface, on the other, or with no selectivity. It was right for 22 of 50 published cases (44%), where always saying “no selectivity” is right for 25. Of the 25 selective cases it got 6 and had 3 backwards, and it called 9 of the other 25 selective. Where all the functionals agreed it was right for 19 of 38. On 24 further cases it got 11, as does that same guess. This tests the slabs, the energies and that rule together, and says nothing of any one energy's accuracy. The simpler comparisons of rates that are given here weren't tested themselves, and neither they nor the methods' agreement should be read as a forecast of whether or where a film grows. Each surface is one small, ideal patch, which is taken to stay as it is. A rate is that of the most reactive site that was found, however scarce, so a face with few such sites can seem as reactive as one with many. Steps, grain boundaries, dirt, later reactions, the precursor's decomposition in the gas and the growth of nuclei are left out, so a ratio of first steps' rates isn't a film's selectivity. This method's transition states missed our check against measurements: r²SCAN+rVV10 put 18 of 19, mostly of small molecules on silicon and metals, lower against the gas than experiments do, and was off by 0.38 eV on average (76% of their mean size, or 3.7 decades in a rate at 250 °C), and rev-vdW-DF2 by 0.30 eV (59%). A second check judged r²SCAN+rVV10's mean errors by pass marks that we fixed beforehand. Its measurements are mostly of small molecules, and its desorptions mostly of weakly bound ones, near 200 K. The 55 free-energy barriers to desorption from metals were 22% off, mostly too high, which passes, but is no better than guessing one value for all (rev-vdW-DF2 was 30% off, mostly too low, and misses). Without Au and Ag r²SCAN+rVV10's error is 32%, which would miss. The 31 on bare oxides and graphite were 18% off, which passes (rev-vdW-DF2 was 29% off, and misses). The 20 prefactors of desorption were 1.5 decades off, mostly too high, which only just passes, but is no better than guessing one value for all. The 16 free-energy barriers to a first reaction on metals were 26% off, mostly too low, which misses (rev-vdW-DF2 was 26% off, mostly too low, and misses). The 14 free-energy barriers to a layer's decomposition on metals were 51% off, mostly too high, which misses, and is no better than guessing one value for all (rev-vdW-DF2 was 50% off, and misses). The worst was four times too high, in a perfect layer that left its fragments no free site, and 3 more layers gave no value. The 10 chances that a precursor reacts at a collision were 4.2 decades off, too high in 8, which misses, and is no better than guessing one value for all (rev-vdW-DF2 was 4.0 decades off, too high in 8, and misses). About half of those references are our estimates from the dose that saturates a face, whereas the calculation is for its best site. The 12 chances that H₂ or CH₄ reacts at a collision with a metal were 1.6 decades off, too high in 12, which passes (rev-vdW-DF2 was 1.0 decades off, too high in 10, and passes). The 43 full layers' densities were 27% off, which misses. On metals the outcome was right for 42 of 43 molecules that react on heating, and 18 of 27 that leave whole, which misses. Another 5 of its slowest cases hadn't ended. No rate was checked for a precursor of Mo, Ru or Hf, on a native oxide, or for any precursor on a layer. The Al₂O₃ slab isn't in its lowest form. The values here count from the slab as it was prepared, unless they say otherwise.", "definitions": "Energies are electronic ones, in eV, with no zero-point term. A binding energy, a top and a reaction energy count from the surface and the molecule apart, and are negative where they lie lower. A reaction's top is its highest saddle, or what stands in for one, and its products may lie higher still. Its barrier is that top above the whole molecule's bound state, as it's given. No barrier was searched between that state and the gas or a path's start, so the desorption barrier is taken as the binding's size. A reaction's values are those of the site where its path was followed, and its product may lie lower at another. A table of the fastest reaction's rates takes each method's own fastest at each temperature. But on a layer each reaction's way in from the gas was followed too, and gives the top where it's the harder step. A layer's loss counts from the intact layer, with any co-reactant apart. It's that of one of the better-held molecules, so a weaker one may go sooner, and the last ones later. A method that has no value for it is given r²SCAN+rVV10's in the fates. Those and the uptakes are a freshly dosed layer's, before any co-reactant. A star marks what is bound to the surface, and ·H a molecule or ligand that has taken up a hydrogen.", "rates": {"about": "Rates are by transition-state theory, from each named method's energies on r²SCAN+rVV10's structures, with a value for each temperature. The spread is the range of the methods' logarithms. rev-vdW-DF2 and optB88-vdW are close kin, so their agreement shows little. Gases are ideal, with their translation, rigid rotation, symmetry number and spin. Calculated vibrations are r²SCAN+rVV10's harmonic ones, of the whole molecule and of the surface's light atoms that it engages. A small imaginary one counts as real, and any under 50 cm⁻¹ is raised to that. Estimated vibrations come from a rule of ours, which turns a gas's rigid motions into soft vibrations and is fitted to calculated ones, so their prefactors are only typical ones. On 919 calculated states, most of them outside that fit, it misses the free energy's thermal part by 12% on average (about 13-fold in a rate at 280 °C), and by far more with bulky ligands, so it's shifted to match a like calculated state where there is one. For a bulky precursor that is bonded or reacting on an insulator's layer, that shift instead comes from fits of ours to how tightly its structure is held, made on about 4,000 calculated states. With each face left out in turn, they miss those states' thermal part by 5% on average (about threefold in a rate at 250 °C). They're less sure in the most crowded states, and at a top that is no saddle. On a conductor's layer the same fits are used, and are less sure, since they were made on insulators. They're corrected there by half of their mean miss on the clean face, for that precursor or else for others. Every site is taken to cover 0.2 nm², to match the calculated one, to ignore its neighbours and to trap each molecule that strikes it while it's empty. Desorption follows from that by detailed balance. “At once” marks a constant over kT/h, about 10¹³ s⁻¹, where this theory fails and no spread is given. A reaction's rate is how fast an unreacted site is converted for good, if that were its only reaction. A product can fall back until its by-product leaves, or until a further step uses it up, which is assumed to take a second. Only the time that a site spends unreacted is counted, so a rate can exceed that step's. A layer's group that leaves as a molecule counts as lost only once it's in the gas. An H atom that splits off an arriving molecule on a metal is assumed not to return. The rate includes the wait for a molecule, so it can't exceed the collisions, and methods that all reach that limit may still differ on the barrier. Tunnelling, other conformers and a weakly bound molecule's free gliding are left out, so the spread isn't the whole error. These are single steps on an ideal face, and not rates of growth.", "celsius": [150, 250, 350], "pressures_Pa": {"precursor": 10, "inhibitor": 100, "co-reactant": 100}}, "surfaces": {"TiN(100)": {"is": "bare TiN(100)", "work_function_eV": {"r²SCAN+rVV10": 2.79}}, "Al₂O₃": {"is": "amorphous Al₂O₃ with 7.2 OH per nm²", "note": "This is one patch of 1.1 nm² of one glass, whose sites differ from each other and from other patches'.", "slab's_band_edges_from_the_vacuum_eV": {"r²SCAN+rVV10": {"highest_filled": -6.72, "lowest_empty": -2.14}, "HSE06-D3(BJ)": {"highest_filled": -7.6, "lowest_empty": -1.92}}}}, "precursor_on_the_clean_surfaces": {"TiN(100)": {"cell": "1.16 nm², 104 atoms before the gas, 3×3 k-points and 510 eV", "doubts": ["Some of these results are doubtful; see the notes after them."], "whole_molecule": {"held_by": "1 bond between its Mo and the face's N and 3 bonds between its N and the face's Ti", "shortest_distances_Å": {"its Mo to the face's N": 2.13, "its N to the face's Ti": 2.14}, "its_most_stretched_bond": "Mo–N, by 17%", "bader_charge_of_the_bound_molecule_e": -0.8, "binding_energy_eV": {"r²SCAN+rVV10": -3.27, "rev-vdW-DF2": -2.51, "optB88-vdW": -2.83, "spread": "0.76 eV (23%)"}, "vibrations": "calculated", "desorption": {"log10_prefactor_per_second_at_250_C": 22.4, "log10_rate_constant_per_second": {"r²SCAN+rVV10": [-15.4, -8.1, -3.3], "rev-vdW-DF2": [-6.3, -0.8, 2.9], "optB88-vdW": [-10.1, -3.9, 0.3], "spread": [9.1, 7.3, 6.2]}}}, "fastest_reaction_by_r²SCAN+rVV10_at_250_C": {"equation": "Mo(NMe₂)₄ → C₈H₂₃MoN₄* + H*, by C–H scission, on the face's metal atoms", "doubts": ["Some of these results are doubtful; see the notes after them."], "sort": "scission of one of its C–H bonds on the face's metal atoms", "lengths_at_its_top_Å": {"C–H, parting": 1.37}, "bader_charge_of_the_gas's_atoms_at_its_end_e": -1.11, "reaction_energy_eV": {"r²SCAN+rVV10": -3.65, "rev-vdW-DF2": -3.09, "optB88-vdW": -3.36, "spread": "0.56 eV (15%)"}, "vibrations": "calculated", "log10_prefactor_per_second_at_250_C": 11.7, "notes_on_the_results": {"doubts": ["By r²SCAN+rVV10 at 250 °C its H could return within a second, so its rate holds only if that H is carried off.", "On its path the molecule comes near its periodic image, so the values include that contact."]}}, "other_reactions": [{"equation": "Mo(NMe₂)₄ → Mo(NMe₂)₃* + NMe₂*", "doubts": ["Some of these results are doubtful; see the notes after them."], "r²SCAN+rVV10": {"reaction_energy_eV": -3.15}, "notes_on_the_results": {"doubts": ["At 250 °C its product mostly falls back.", "One of its bonds parts where no saddle was located, so its saddle is that of another stage.", "On its path the molecule comes near its periodic image, so the values include that contact."]}}], "notes_on_the_results": {"doubts": ["The bound molecule comes within 2.9 Å of its periodic image, so its energy includes that contact."]}}, "Al₂O₃": {"cell": "1.11 nm², 111 atoms before the gas, 1×1 k-points and 540 eV", "doubts": ["Some of these results are doubtful; see the notes after them."], "whole_molecule": {"held_by": "1 bond between its N and the face's Al and 2 hydrogen bonds between its N and the face's H", "shortest_distances_Å": {"its N to the face's Al": 1.99, "its N to the face's H": 2.12}, "its_most_stretched_bond": "Mo–N, by 12%", "bader_charge_of_the_bound_molecule_e": 0.02, "binding_energy_eV": {"r²SCAN+rVV10": -1.5, "rev-vdW-DF2": -1.16, "optB88-vdW": -1.55, "HSE06-D3(BJ)": -1.42, "ωB97M-V": -1.65, "spread": "0.49 eV (33%)"}, "vibrations": "calculated", "desorption": {"log10_prefactor_per_second_at_250_C": 21.9, "log10_rate_constant_per_second": {"r²SCAN+rVV10": [6.1, 9.2, 11.2], "rev-vdW-DF2": [10.1, 12.4, "at once"], "optB88-vdW": [5.5, 8.7, 10.8], "HSE06-D3(BJ)": [7.1, 9.9, 11.8], "ωB97M-V": [4.3, 7.6, 9.9], "spread": [5.8, null]}}}, "fastest_reaction_by_r²SCAN+rVV10_at_250_C": {"equation": "O–H* + Mo(NMe₂)₄ → O–Mo(NMe₂)₃* + HNMe₂", "doubts": ["Some of these results are doubtful; see the notes after them."], "sort": "exchange of its NMe₂ with the face's O–H", "lengths_at_its_top_Å": {"O–H, parting": 1.26, "H–N, forming": 1.21, "Mo–O, forming": 2.44}, "reaction_energy_with_the_by_product_in_the_gas_eV": {"r²SCAN+rVV10": -0.84, "rev-vdW-DF2": -0.61, "optB88-vdW": -0.89, "HSE06-D3(BJ)": -0.81, "ωB97M-V": -0.85, "spread": "0.28 eV (33%)"}, "the_same_with_the_product_settled_to_a_lower_form_which_the_rates_do_not_use_eV": {"r²SCAN+rVV10": -1.86, "rev-vdW-DF2": -1.27, "optB88-vdW": -1.61, "HSE06-D3(BJ)": -1.78, "ωB97M-V": -1.92, "spread": "0.65 eV (35%)"}, "desorption_barrier_of_the_by_product_eV": {"r²SCAN+rVV10": 0.77, "rev-vdW-DF2": 0.44, "optB88-vdW": 0.55, "HSE06-D3(BJ)": 0.57, "spread": "0.33 eV (43%)"}, "vibrations": "calculated", "log10_prefactor_per_second_at_250_C": 12.6, "notes_on_the_results": {"doubts": ["Another proposed path, which might be lower, came to nothing in DFT.", "The total spin changes on its way, and that crossing wasn't calculated."]}}, "other_reactions": [{"equation": "Mo(NMe₂)₄ → Mo(NMe₂)₃* + NMe₂*, with one of the face's OH pulled off it and onto the Mo in the product's settled form, so that the unit has no bond to the face", "doubts": ["Some of these results are doubtful; see the notes after them."], "r²SCAN+rVV10": {"reaction_energy_eV": -0.67}, "notes_on_the_results": {"doubts": ["At 250 °C its product mostly falls back.", "One of its bonds parts where no saddle was located, so its saddle is that of another stage.", "Its product is a neutral MoC₆H₁₉N₃O with no bond to the face, which could desorb. That wasn't calculated, so its rate isn't that of anything's staying, and leaves out any escape before that product falls back.", "On its path the molecule comes near its periodic image, so the values include that contact.", "Its reaction energy is that of a lower form of the product, to which no way was calculated."]}}], "notes_on_the_results": {"doubts": ["D3's coefficients for Mo switch near these structures, by a step of about 0.13 eV for each such atom, so HSE06-D3(BJ)'s values are less sure.", "The single point of the bound molecule has a force of 0.38 eV/Å, where the run that made its structure had 0.02."]}}}, "inhibitor_on_the_clean_surfaces": {"TiN(100)": {"cell": "1.16 nm², 104 atoms before the gas, 3×3 k-points and 540 eV", "whole_molecule": {"held_by": "2 bonds between its O and the face's Ti and 1 bond between its C and the face's Ti", "shortest_distances_Å": {"its O to the face's Ti": 1.99, "its C to the face's Ti": 2.27}, "its_most_stretched_bond": "C–O, by 14%", "bader_charge_of_the_bound_molecule_e": -1.17, "binding_energy_eV": {"r²SCAN+rVV10": -2.19, "rev-vdW-DF2": -1.7, "optB88-vdW": -1.95, "spread": "0.49 eV (22%)"}, "vibrations": "calculated", "desorption": {"log10_prefactor_per_second_at_250_C": 19.9, "log10_rate_constant_per_second": {"r²SCAN+rVV10": [-0.6, 2.7], "rev-vdW-DF2": [0.3, 4.1, 6.6], "optB88-vdW": [-2.6, 1.8, 4.7]}}}, "fastest_reaction_by_r²SCAN+rVV10_at_250_C": {"equation": "Hacac → acac* + H*, by O–H scission, with the H going to the face's N", "doubts": ["Some of these results are doubtful; see the notes after them."], "sort": "scission of its O–H bond at the face's N", "lengths_at_its_top_Å": {"O–H, parting": 1.14, "H–N, forming": 1.37}, "bader_charge_of_the_gas's_atoms_at_its_end_e": -0.5, "vibrations": "calculated", "log10_prefactor_per_second_at_250_C": 14.4, "notes_on_the_results": {"doubts": ["By r²SCAN+rVV10 at 250 °C its H could return within a second, so its rate holds only if that H is carried off."]}}, "other_reactions": [{"equation": "Hacac → C₅H₇O₂* + H*, by C–H scission, with the H going to the face's N", "notes_on_the_results": {"doubts": ["At 250 °C its product mostly falls back."]}}]}, "Al₂O₃": {"cell": "1.11 nm², 111 atoms before the gas, 1×1 k-points and 540 eV", "whole_molecule": {"held_by": "1 bond between its O and the face's Al and 1 hydrogen bond between its O and the face's H", "shortest_distances_Å": {"its O to the face's Al": 1.96, "its O to the face's H": 1.96}, "bader_charge_of_the_bound_molecule_e": -0.01, "binding_energy_eV": {"r²SCAN+rVV10": -1.44, "rev-vdW-DF2": -1.28, "optB88-vdW": -1.52, "HSE06-D3(BJ)": -1.39, "ωB97M-V": -1.5, "spread": "0.24 eV (17%)"}, "vibrations": "calculated", "desorption": {"log10_rate_constant_per_second": {"r²SCAN+rVV10": [3.1, 6.1, 8.2], "rev-vdW-DF2": [5.0, 7.7, 9.5], "optB88-vdW": [2.1, 7.5], "HSE06-D3(BJ)": [3.7, 6.6, 8.5], "ωB97M-V": [2.4, 5.6, 7.7]}}}, "fastest_reaction_by_r²SCAN+rVV10_at_250_C": {"equation": "OH* + Hacac → acac* + H₂O", "sort": "condensation of its O–H with the face's O–H group", "lengths_at_its_top_Å": {"O–H, parting": 1.65, "H–O, forming": 0.99, "Al–O, forming": 2.44}, "reaction_energy_with_the_by_product_in_the_gas_eV": {"r²SCAN+rVV10": -0.27, "rev-vdW-DF2": -0.13, "optB88-vdW": -0.3, "HSE06-D3(BJ)": -0.29, "ωB97M-V": -0.36, "spread": "0.23 eV (85%)"}, "the_same_with_the_product_settled_to_a_lower_form_which_the_rates_do_not_use_eV": {"r²SCAN+rVV10": -0.67, "rev-vdW-DF2": -0.56, "optB88-vdW": -0.74, "HSE06-D3(BJ)": -0.71, "ωB97M-V": -0.78, "spread": "0.22 eV (33%)"}, "desorption_barrier_of_the_by_product_eV": {"r²SCAN+rVV10": 0.91, "rev-vdW-DF2": 0.77, "optB88-vdW": 0.84, "HSE06-D3(BJ)": 0.76, "ωB97M-V": 0.88, "spread": "0.15 eV (16%)"}, "vibrations": "calculated", "log10_prefactor_per_second_at_250_C": 13.1}, "other_reactions": [{"equation": "Hacac → acac* + H*, by O–H scission", "doubts": ["Some of these results are doubtful; see the notes after them."], "notes_on_the_results": {"doubts": ["At 250 °C its product mostly falls back.", "Another proposed path, which might be lower, came to nothing in DFT.", "Its reaction energy is that of a lower form of the product, to which no way was calculated."]}}]}}, "inhibitor_layers": {"TiN(100)": {"form": "a layer of C₅H₇O₂ from Hacac, held by O–Ti bonds (Hacac → C₅H₇O₂* + ½ H₂)", "doubts": ["Some of these results are doubtful; see the notes after them."], "molecules_in_the_cell": 6, "molecules_per_nm2": 3.4, "height_Å": 5.0, "bonds_to_the_face": {"O–Ti": {"for_each_molecule": 2.0, "mean_Å": 1.98}}, "share_of_the_face_hidden_from_above": 0.95, "widest_opening_from_above_Å": 0.7, "widest_opening_with_one_missing_Å": 2.2, "energy_of_adding_the_first_eV": {"r²SCAN+rVV10": -2.22, "rev-vdW-DF2": -1.87, "optB88-vdW": -2.12, "spread": "0.35 eV (16%)"}, "loss_by_H₂": {"equation": "C₅H₇O₂* + H₂ → Hacac + H*", "note": "In r²SCAN+rVV10 its top is crossed far faster than this, and the rate is set by the escape of what leaves.", "reaction_energy_with_the_by_product_adsorbed_eV": {"r²SCAN+rVV10": 0.97, "rev-vdW-DF2": 1.17, "optB88-vdW": 1.17, "spread": "0.20 eV (21%)"}, "reaction_energy_with_the_by_product_in_the_gas_eV": {"r²SCAN+rVV10": 2.23, "rev-vdW-DF2": 1.91, "optB88-vdW": 2.25, "spread": "0.34 eV (15%)"}, "vibrations": "calculated", "log10_rate_per_molecule_per_second": {"r²SCAN+rVV10": [-16.7, -11.6, -8.1], "rev-vdW-DF2": [-12.9, -9.2, -7.2], "optB88-vdW": [-16.9, -11.8, -8.3], "spread": [4.0, 2.6, 1.1]}}, "notes_on_the_results": {"doubts": ["The program warned of the cell with 3 molecules (density in vacuum).", "The program warned of the cell with 4 molecules (density in vacuum).", "The program warned of the cell with 5 molecules (density in vacuum).", "The program warned of the cell with 7 molecules (density in vacuum).", "The program warned of the layer with a hole (density in vacuum)."]}}, "Al₂O₃": {"form": "a layer of C₅H₇O₂ from Hacac, held by O–Al bonds, in place of some of the face's OH (Hacac + OH* → C₅H₇O₂* + H₂O)", "molecules_in_the_cell": 4, "molecules_per_nm2": 3.6, "height_Å": 4.0, "bonds_to_the_face": {"O–Al": {"for_each_molecule": 2.0, "mean_Å": 1.92}}, "hydrogen_bonds": {"the face's O–H to its O": {"for_each_molecule": 0.5, "mean_Å": 2.01}}, "share_of_the_face_hidden_from_above": 0.92, "widest_opening_from_above_Å": 2.2, "widest_opening_with_one_missing_Å": 2.4, "face's_protons_left_in_the_cell": {"O–H": 4}, "energy_of_adding_the_first_eV": {"r²SCAN+rVV10": -0.67, "rev-vdW-DF2": -0.56, "optB88-vdW": -0.74, "HSE06-D3(BJ)": -0.71, "ωB97M-V": -0.78, "spread": "0.22 eV (33%)"}, "loss_by_heat": {"equation": "C₅H₇O₂* + H* → Hacac", "doubts": ["Some of these results are doubtful; see the notes after them."], "reaction_energy_with_the_by_product_in_the_gas_eV": {"r²SCAN+rVV10": 1.17, "rev-vdW-DF2": 1.03, "optB88-vdW": 1.34, "HSE06-D3(BJ)": 0.94, "ωB97M-V": 1.32, "spread": "0.40 eV (34%)"}, "vibrations": "calculated", "log10_rate_per_molecule_per_second": {"r²SCAN+rVV10": [1.0, 3.4, 5.0], "rev-vdW-DF2": [0.4, 2.9, 4.6], "optB88-vdW": [0.4, 2.8, 4.5], "HSE06-D3(BJ)": [1.9, 4.0, 5.5], "ωB97M-V": [0.4, 2.9, 4.5], "spread": [1.5, 1.0]}, "notes_on_the_results": {"doubts": ["The layer is crowded, in that its weakest molecule gains 0.7 eV less than a lone one in r²SCAN+rVV10. Any one molecule's loss can relieve that, so a fast loss may only thin the layer."]}}, "loss_by_H₂": {"equation": "C₅H₇O₂* + H₂ → Hacac + H*", "doubts": ["Some of these results are doubtful; see the notes after them."], "reaction_energy_with_the_by_product_in_the_gas_eV": {"r²SCAN+rVV10": 2.18, "rev-vdW-DF2": 1.85, "optB88-vdW": 2.22, "HSE06-D3(BJ)": 1.83, "ωB97M-V": 2.35, "spread": "0.52 eV (24%)"}, "vibrations": "calculated", "log10_rate_per_molecule_per_second": {"r²SCAN+rVV10": [-17.4, -13.4, -10.6], "rev-vdW-DF2": [-17.2, -13.2, -10.5], "optB88-vdW": [-17.5, -13.5, -10.7], "HSE06-D3(BJ)": [-16.8, -12.9, -10.2], "ωB97M-V": [-17.7, -13.3, -10.6], "spread": [0.9, 0.6, 0.5]}, "notes_on_the_results": {"doubts": ["The layer is crowded, in that its weakest molecule gains 0.7 eV less than a lone one in r²SCAN+rVV10. Any one molecule's loss can relieve that, so a fast loss may only thin the layer."]}}}}, "precursor_on_a_full_layer": {"TiN(100)": {"cell": "1.78 nm², with 244 atoms in the slab and its layer, 2×2 k-points and a cutoff of 540 eV", "not_searched": ["The clean face's reaction Mo(NMe₂)₄ → Mo(NMe₂)₃* + NMe₂* wasn't searched here."], "whole_molecule": {"held_by": "no bond or hydrogen bond, going by distances", "shortest_distances_Å": {"its H to an inhibitor's H": 2.24}, "height_of_its_Mo_above_the_undisturbed_layer's_highest_heavy_atom_Å": 4.2, "bader_charge_of_the_bound_molecule_e": 0.03, "binding_energy_eV": {"r²SCAN+rVV10": -0.56, "rev-vdW-DF2": -0.49, "optB88-vdW": -0.75, "spread": "0.26 eV (46%)"}, "vibrations": "estimated", "desorption": {"log10_rate_constant_per_second": {"r²SCAN+rVV10": ["at once", "at once", "at once"], "rev-vdW-DF2": ["at once", "at once", "at once"], "optB88-vdW": [11.1, 12.5, "at once"]}}}}, "Al₂O₃": {"note": "These take the layer as given, though r²SCAN+rVV10 doesn't show it to stay at 150 or 250 or 350 °C.", "cell": "1.11 nm², with 159 atoms in the slab and its layer, 1×1 k-points and a cutoff of 540 eV", "doubts": ["Some of these results are doubtful; see the notes after them."], "not_searched": ["The clean face's reaction Mo(NMe₂)₄ → Mo(NMe₂)₃* + NMe₂*, with one of the face's OH pulled off it and onto the Mo in the product's settled form, so that the unit has no bond to the face wasn't searched here."], "whole_molecule": {"held_by": "no bond or hydrogen bond, going by distances", "shortest_distances_Å": {"its H to an inhibitor's H": 2.2}, "height_of_its_Mo_above_the_undisturbed_layer's_highest_heavy_atom_Å": 3.1, "bader_charge_of_the_bound_molecule_e": 0.0, "binding_energy_eV": {"r²SCAN+rVV10": -0.64, "rev-vdW-DF2": -0.58, "optB88-vdW": -0.89, "HSE06-D3(BJ)": -0.69, "spread": "0.31 eV (48%)"}, "vibrations": "estimated", "desorption": {"log10_rate_constant_per_second": {"r²SCAN+rVV10": [12.4, "at once", "at once"], "rev-vdW-DF2": ["at once", "at once", "at once"], "optB88-vdW": [9.4, 11.2, 12.4], "HSE06-D3(BJ)": [11.7, "at once", "at once"]}}}, "fastest_reaction_by_r²SCAN+rVV10_at_250_C": {"equation": "O–H* + Mo(NMe₂)₄ → O–Mo(NMe₂)₃* + HNMe₂", "doubts": ["Some of these results are doubtful; see the notes after them."], "sort": "exchange of its NMe₂ with the face's O–H", "lengths_at_its_top_Å": {"O–H, parting": 1.14, "H–N, forming": 1.36, "Mo–O, forming": 2.17}, "reaction_energy_with_the_by_product_in_the_gas_eV": {"r²SCAN+rVV10": 0.37, "rev-vdW-DF2": 0.37, "optB88-vdW": -0.04, "HSE06-D3(BJ)": 0.39, "spread": "0.43 eV (116%)"}, "desorption_barrier_of_the_by_product_eV": "The products lie under 0.1 eV higher apart than where the path ended, which may be a strained state.", "vibrations": "estimated", "log10_prefactor_per_second_at_250_C": 8.9, "notes_on_the_results": {"doubts": ["Its saddle wasn't followed down to the reactants and the products.", "The search drew one of the face's own O atoms 2.2 Å up, and the energies include that. No barrier to that was calculated.", "The search drew one of the face's own O atoms 2.3 Å up in the products, and the energies include that. No barrier to that was calculated.", "Other bonds changed too, or an inhibitor was pushed up, and the energies include that."]}}, "notes_on_the_results": {"doubts": ["D3's coefficients for Mo switch near these structures, by a step of about 0.12 eV for each such atom, so HSE06-D3(BJ)'s values are less sure."]}}}, "precursor_on_a_layer_with_one_molecule_missing": {"TiN(100)": {"cell": "1.78 nm², with 230 atoms in the slab and its layer, 2×2 k-points and a cutoff of 540 eV", "not_searched": ["The clean face's reaction Mo(NMe₂)₄ → Mo(NMe₂)₃* + NMe₂* wasn't searched here.", "The products of scission of one of its C–H bonds on the face's metal atoms didn't keep their bonds as DFT relaxed them."], "whole_molecule": {"held_by": "no bond or hydrogen bond, going by distances", "shortest_distances_Å": {"its H to the face's Ti": 2.77}, "height_of_its_Mo_above_the_undisturbed_layer's_highest_heavy_atom_Å": 2.2, "bader_charge_of_the_bound_molecule_e": 0.05, "binding_energy_eV": {"r²SCAN+rVV10": -0.69, "rev-vdW-DF2": -0.45, "optB88-vdW": -0.83, "spread": "0.38 eV (55%)"}, "vibrations": "estimated", "desorption": {"log10_rate_constant_per_second": {"r²SCAN+rVV10": [11.7, "at once", "at once"], "rev-vdW-DF2": ["at once", "at once", "at once"], "optB88-vdW": [10.1, 11.7, 12.8]}}}, "fastest_reaction_by_r²SCAN+rVV10_at_250_C": {"equation": "[C₅H₇O₂]* + Mo(NMe₂)₄ → NMe₂* + [C₅H₇O₂]Mo(NMe₂)₃*, where the inhibitor's group is in square brackets", "doubts": ["Some of these results are doubtful; see the notes after them."], "sort": "an attack at the O that anchors the inhibitor, with a ligand going to the face's Ti", "lengths_at_its_top_Å": {"Mo–N, parting": 2.28, "Mo–O, forming": 2.07}, "reaction_energy_eV": {"r²SCAN+rVV10": 0.11, "rev-vdW-DF2": 0.6, "optB88-vdW": 0.18, "spread": "0.49 eV (445%)"}, "vibrations": "estimated", "log10_prefactor_per_second_at_250_C": 7.6, "notes_on_the_results": {"doubts": ["Its saddle wasn't followed down to the reactants and the products.", "Other bonds changed too, or an inhibitor was pushed up, and the energies include that."]}}}, "Al₂O₃": {"note": "These take the layer as given, though r²SCAN+rVV10 doesn't show it to stay at 150 or 250 or 350 °C.", "cell": "1.11 nm², with 147 atoms in the slab and its layer, 1×1 k-points and a cutoff of 540 eV", "doubts": ["Some of these results are doubtful; see the notes after them."], "not_searched": ["The clean face's reaction Mo(NMe₂)₄ → Mo(NMe₂)₃* + NMe₂*, with one of the face's OH pulled off it and onto the Mo in the product's settled form, so that the unit has no bond to the face wasn't searched here."], "whole_molecule": {"held_by": "no bond or hydrogen bond, going by distances", "shortest_distances_Å": {"its Mo to an inhibitor's H": 3.11}, "height_of_its_Mo_above_the_undisturbed_layer's_highest_heavy_atom_Å": 1.1, "bader_charge_of_the_bound_molecule_e": 0.02, "binding_energy_eV": {"r²SCAN+rVV10": -0.76, "optB88-vdW": -1.04, "HSE06-D3(BJ)": -0.79}, "vibrations": "estimated", "desorption": {"log10_prefactor_per_second_at_250_C": 18.6, "log10_rate_constant_per_second": {"r²SCAN+rVV10": [10.9, 12.4, "at once"], "rev-vdW-DF2": [12.5, "at once", "at once"], "optB88-vdW": [7.6, 9.7, 11.1], "HSE06-D3(BJ)": [10.6, 12.1, "at once"], "spread": [4.9, null, null]}}}, "fastest_reaction_by_r²SCAN+rVV10_at_250_C": {"equation": "O–H* + Mo(NMe₂)₄ → O–Mo(NMe₂)₃* + HNMe₂", "doubts": ["Some of these results are doubtful; see the notes after them."], "sort": "exchange of its NMe₂ with the face's O–H", "lengths_at_its_top_Å": {"H–N, forming": 1.39, "Mo–O, forming": 2.17}, "vibrations": "estimated", "log10_prefactor_per_second_at_250_C": 9.3, "notes_on_the_results": {"doubts": ["Other bonds changed too, or an inhibitor was pushed up, and the energies include that."]}}, "other_reactions": [{"equation": "[C₅H₇O₂]* + Mo(NMe₂)₄ → NMe₂* + [C₅H₇O₂]Mo(NMe₂)₃*, where the inhibitor's group is in square brackets", "doubts": ["Its way in between the inhibitors wasn't followed all the way from the gas, and may have a higher point.", "Some of these results are doubtful; see the notes after them."], "r²SCAN+rVV10": {"reaction_energy_eV": 0.69}, "notes_on_the_results": {"doubts": ["At 250 °C its product mostly falls back.", "Its saddle wasn't followed down to the reactants and the products.", "Other bonds changed too, or an inhibitor was pushed up, and the energies include that."]}}], "notes_on_the_results": {"doubts": ["D3's coefficients for Mo switch near these structures, by a step of about 0.12 eV for each such atom, so HSE06-D3(BJ)'s values are less sure."]}}}, "comparison": {"about": "These are calculated steps on ideal slabs, and no forecast of whether or where a film grows, even where the methods agree. A rule that we built on such steps called 22 of 50 published cases of selective deposition rightly (44%), where always saying “no selectivity” gets 25. What follows comes from the same states as the rates above. The precursor's uptake is how often an empty site gains it for at least a second. Where the bound molecule stays that long, every collision is assumed to count, less any that a calculated saddle before that state turns back. Otherwise it's the collisions times the chance of its likeliest reaction that leaves its central atom there. It has a range where a product can fall back or carry that atom off, or where the whole molecule, if it ignored its neighbours, would fill most sites but leaves within a second, as the further step that uses that state up takes a second or no time. Where r²SCAN+rVV10 has a by-product leave within that second, its calculated exit is the further step, and gives no range. By our own criterion the inhibitor stays where a lone molecule takes the layer's form within 100 s at 100 Pa, and then can't return to the gas within a second. A form that loses an H to a metal, or an acidic one to a bare metallic nitride's N or a metal's adsorbed O (whose hop to the metal is assumed), stays instead unless it's over 0.2 eV uphill in free energy, with that H adsorbed or gone as H₂ at 0.1 Pa, and always where we lack the H's energy. The layer is then taken to be complete, unless heat removes one of its molecules, or takes one over the top of a scission on a metal (other than a β hydrogen's), within a second, which may only thin it, and the precursor then has no rate. Nor has it where a form that wouldn't last crosses such a top, or loses one of two fragments other than H, sooner than it returns to the gas. Otherwise, where no form stays the surface is taken to be clean, though a few molecules may still break there, and where only another form does, whose layer wasn't calculated, the precursor has no rate. A layer is full by our own cut-off on what a further molecule gains, and a missing molecule's site is as it was before the inhibitor came. Further bonds, cross-links and reactions of a molecule's leftover ligands are left out, and only a few sorts of loss were searched. A form that has given off a by-product is assumed not to return, though on a hydroxylated oxide it might, by taking a neighbouring OH's proton.", "the_inhibitor's_fate": {"TiN(100)": {"note": "These leave out its decomposition, which has no calculated rate.", "r²SCAN+rVV10": ["stays unless it decomposes", "stays unless it decomposes", "stays unless it decomposes"], "rev-vdW-DF2": ["stays unless it decomposes", "stays unless it decomposes", "stays unless it decomposes"], "optB88-vdW": ["stays unless it decomposes", "stays unless it decomposes", "stays unless it decomposes"]}, "Al₂O₃": {"r²SCAN+rVV10": ["thins or decomposes", "thins or decomposes", "thins or decomposes"], "rev-vdW-DF2": ["thins or decomposes", "thins or decomposes", "thins or decomposes"], "optB88-vdW": ["thins or decomposes", "thins or decomposes", "thins or decomposes"], "HSE06-D3(BJ)": ["thins or decomposes", "thins or decomposes", "thins or decomposes"], "ωB97M-V": ["thins or decomposes", "thins or decomposes", "thins or decomposes"]}}, "log10_of_the_precursor's_uptake_on_TiN(100)_over_that_on_Al₂O₃": {"without the inhibitor": {"r²SCAN+rVV10": [0.0, 0.0, 0.3], "rev-vdW-DF2": [0.0, 0.6, 1.9], "optB88-vdW": [0.0, 0.0, 0.1], "spread": [0.0, 0.6, 1.8]}}, "at_250_C": {"the inhibitor": "By r²SCAN+rVV10, on TiN(100) the inhibitor stays unless it decomposes, and on Al₂O₃ it thins or decomposes. On TiN(100) the layer's form lasts only if the H that it loses is carried off. On TiN(100) no rate is given for the layer's loss by heat. On Al₂O₃ heat removes a better-held molecule of the layer in about 10^-3 s (C₅H₇O₂* + H* → Hacac, +1.2 eV), which may only thin it, as it's crowded. What that leaves can differ from the calculated gap.", "without the inhibitor": "By r²SCAN+rVV10, on TiN(100) the precursor binds by 3.3 eV and stays, and is assumed to be taken up at every collision, which is an upper limit, as any barrier on its way in is left out. On Al₂O₃ the precursor is taken up by reacting (O–H* + Mo(NMe₂)₄ → O–Mo(NMe₂)₃* + HNMe₂), at about 10^4 s⁻¹. Its calculated uptake is within tenfold on the two by all 3 methods. It's over 1 s⁻¹ on both by all 3 methods."}}, "run_times": {"about": "Measured hours of all the calculations that this pair draws on, most of which other records share. A card is a GPU.", "programs": ["dft", "dft", "PET-MAD-S 1.6.0", "dft-python", "simple-dftd3 1.7"], "r²SCAN+rVV10": {"core_hours": 2139.06}, "rev-vdW-DF2": {"core_hours": 152.37}, "optB88-vdW": {"core_hours": 170.2}, "HSE06-D3(BJ)": {"core_hours": 50.68, "card_hours": 0.22}, "ωB97M-V": {"core_hours": 10.44, "card_hours": 0.27}, "searches, and other runs": {"core_hours": 1025.93, "card_hours": 0.34}}}